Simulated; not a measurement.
{"formula": "NbSBr3", "space_group": "C2/c", "property": "band gap", "method": {"name": "HSE06, without phonons or spin–orbit coupling, but for the values that name the coupling", "program": "dft", "known_error": "We have no test on such crystals, and in our tests on other compounds of early transition metals HSE06 was usually wider than the measured gap, mostly an edge of absorption, by 0.4 to 1.0 eV."}, "notes": ["HSE06's band edges were sought on its k-mesh, at points where the ground state's bands lie at or near their edges, and where its own levels pointed to a narrower gap. So a place that symmetry doesn't fix is usually taken from those bands, and is only rough.", "Coordinates of k are in the reciprocal axes of the conventional cell."], "values": {"band_gap_eV": 1.82, "gap_type": "indirect, but nearly direct", "valence_top_at": "zone-boundary point k = (0, 1, 0)", "conduction_bottom_at": "near k = (0.6, 0, 0)", "least_direct_gap_eV": 1.84, "least_direct_gap_at": "zone-boundary point k = (0, 1, 0)", "band_gap_with_spin_orbit_eV": 1.82}, "structure": {"cell": {"a": 6.658, "b": 13.161, "c": 12.736, "beta": 98.81}, "sites": [["Nb", "8f", 0.0728, 0.0627, 0.1525], ["S", "8f", 0.1425, 0.1968, 0.2924], ["Br", "8f", 0.1552, 0.1006, 0.5336], ["Br", "8f", 0.1283, 0.3549, 0.912], ["Br", "8f", 0.2494, 0.05, 0.8062]], "relaxed_in": "r²SCAN+rVV10", "starting_structure": "a calculated one from the Alexandria database"}, "ground_state": {"method": "r²SCAN+rVV10", "program": "dft", "energy_above_hull_meV_per_atom": 21, "band_gap_eV": 1.07, "magnetic_order": "none"}, "notes_on_the_results": {"notes": ["Spin–orbit coupling doesn't change the gap in r²SCAN on this structure, and so is taken not to change HSE06's."]}, "run_times": {"this_property": ["HSE06 single point with band energies (20 atoms, 30 k-points, bands at 6 k-points): 40 s on 32 vCPUs (Intel Xeon).", "r²SCAN single point (20 atoms, 24 k-points): 20 s on 4 vCPUs (Intel Xeon).", "r²SCAN single point (20 atoms, 75 k-points): 14 s on 16 vCPUs (Intel Xeon).", "r²SCAN single point with band energies, 2 runs (20 atoms, 24 k-points): 9 s (bands at 24 k-points) and 31 s (bands at 69 k-points) on 16 vCPUs (Intel Xeon).", "r²SCAN+SOC single point with band energies (20 atoms, 24 k-points, with a search for the band edges over many further k-points): 29 s on 16 vCPUs (Intel Xeon).", "Together these used 45 vCPU-minutes.", "Of these, the runs added for a study of the band edges with spin–orbit coupling (methods run: r²SCAN, r²SCAN+SOC) used 23 vCPU-minutes.", "A calculation may also rest on runs that weren't added for it."]}}